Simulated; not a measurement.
{"formula": "CsOs(PO4)2", "space_group": "P-3", "property": "Mössbauer parameters", "of": {"nucleus": "189Os"}, "method": {"name": "r²SCAN", "program": "dft", "known_error": "These runs use the DFT code's usual PAW data, as the ground state did."}, "notes": ["The parameters are for atoms at rest. Velocities are for the γ ray of 36.2 keV. The coupling is eQVzz, for the ground level's tabulated quadrupole moment Q of +860 mb (Stone, IAEA, INDC(NDS)-0833, 2021).", "The hyperfine field rests on the calculated magnetic order, leaves out its orbital and dipolar parts, which can be as large, and isn't given as a value. It has hardly been tested at this nucleus, and may be several times off.", "The isomer shift is against a source of ¹⁸⁹Ir, from the density at the nucleus by a straight line that is fitted to the measured shifts of 5 sites. So few sites, none of them in an alloy, make the known error itself unsure, and three of them are complex ions, which we calculated in salts of our own choice. We haven't compared this nucleus's calculated couplings with measured ones.", "Spin–orbit coupling is left out, which can move the gradients at and beside Os. In our tests it moved some heavy elements' by next to nothing, and Bi's in Bi₂Se₃ by over half.", "The gradients are those of the magnetic state, whose order, uneven filling of the orbitals or slight distortion can give a site a gradient or an asymmetry that the structure's symmetry forbids.", "The gradient at Os depends on how its open d shell is filled, which spin–orbit coupling, left out here, can change. In our tests on four salts of Fe with nearly degenerate d orbitals, the splittings were mostly 1.6 to 3 times too large.", "The remaining notes are on the crystal's structure and ground state.", "With spin–orbit coupling a gap in r²SCAN is usually too narrow, so it needn't be nearer the real one than the gap without.", "The magnetic orders were compared without spin–orbit coupling, which is strong on Os, and can change which is lowest.", "r²SCAN can choose the wrong magnetic order, or give one to a crystal that really has none."], "caution": "The crystal's structure or ground state is in some doubt; see the notes after the results.", "values": {"sites": {"Os": {"isomer_shift_mm_per_s": 0.29, "quadrupole_coupling_mm_per_s": -2.1, "Vzz_1e21_V_per_m2": -2.95, "asymmetry": 0.45, "Vzz_axis": "at 50° to its shortest bond (to O)", "contact_hyperfine_field_T": null}}}, "structure": {"cell": {"a": 4.87, "c": 9.174}, "sites": [["Cs", "1a", 0, 0, 0], ["Os", "1b", 0, 0, 0.5], ["P", "2d", "1/3", "2/3", 0.3138], ["O", "2d", "1/3", "2/3", 0.1524], ["O", "6g", 0.0598, 0.3491, 0.3763]], "relaxed_in": "r²SCAN", "starting_structure": "a calculated one, made by putting other elements into a structure from the Materials Project or the Crystallography Open Database and relaxing it with the learned potential PET-OMat"}, "ground_state": {"method": "r²SCAN", "program": "dft", "energy_above_hull_meV_per_atom": 0, "magnetic_order": "antiferromagnetic"}, "notes_on_the_results": {"notes": ["At Os the calculation gives a contact hyperfine field of size 117.2 T.", "By Löwdin's projections in the DFT code, Os's d orbitals hold 5.59 electrons, and dxy + dx²−y² − (dxz + dyz)/2 − dz² is −0.02, with z along the axis of Vzz. These counts move charge from anions to cations, so they compare only between sites with like neighbours, and to about 0.03 electron. A positive imbalance makes Vzz more positive, but uneven p orbitals, which aren't counted, often outweigh it.", "The remaining notes are on the crystal's structure and ground state.", "A non-collinear magnetic order, of which none was calculated, is likely to be lower.", "In its magnetic order, a distortion shifts atoms by up to 0.01 Å, which is averaged out in the structure that is given.", "Without a U, the gap in r²SCAN of a compound with moments on an open d shell can be several times too narrow."]}, "run_times": {"this_property": ["r²SCAN single point with electric field gradients (24 atoms, 128 k-points, spin-polarised): 30 s on 16 vCPUs (Intel Xeon).", "r²SCAN single point (24 atoms, 128 k-points, spin-polarised): 47 s on 16 vCPUs (Intel Xeon).", "Together these used 21 vCPU-minutes."]}}